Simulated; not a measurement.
{"material": "amorphous SiO₂/largely crystalline HfO₂ with an oxide layer of 50% Ba and 50% Mg", "family": "dipole layers between amorphous silica and largely crystalline hafnia", "design": {"dopant": "Ba", "codopant": "Mg", "share": 50}, "added_cations_1e14_per_cm2": {"Ba": 3.63, "Mg": 3.63}, "method": "Learned potentials made this structure. NEP89 quenched the two films, and PET-MAD relaxed them, and then, with every mass set to 25 u, melted the middle of the stack at 5000 K, held it at 3200 K for 4.5 ps, cooled it to 1400 K in 9 ps and then to 100 K, and relaxed it. r²SCAN at 500 eV (PAW, Γ point, dipole correction) then relaxed it for up to 12 steps, towards 0.12 eV/Å. Atoms tagged 0 stayed where the potentials put them, and those tagged 2 moved as one body. The undoped stacks' and crystalline oxides' values were calculated beforehand in the DFT code, with the same PAW files. A threshold shift is the vacuum step of a blank, which is the same stack with a layer of HfO₂, less this stack's.", "check_against_measurements": "This method missed its check: for six elements, differences between mean shifts were 0.32 V off, where 0.25 was allowed and predicting no change gives 0.44. That supports a large change's direction, and not its size. The other quantities are unchecked. No measured shift was compared for Ba.", "limits": "There is no silicon channel, gate metal or fixed charge, and the layer was put at the interface by hand. The potentials have no explicit long-range electrostatics. PET-MAD's energies favour large dipoles more than r²SCAN's do, so it probably exaggerates differences between layers. The slab's free faces can set its gap. The melt's height is fixed by an assumed volume for each oxide, which the added thickness mostly repeats.", "note": "This is one small glass. Its step scatters from glass to glass by 0.6 to 1.2 V, depending on the layer, so only the mean of many is a prediction. A state's shares are as the DFT code divides it among the atoms, and another division would give other shares.", "zero_of_the_shifts": "The blank only adds HfO₂ to HfO₂, which should shift nothing, yet its vacuum step lies 0.26 ± 0.05 V from that of the stack with no layer, for an unknown cause. So the zero of these shifts is unsure by about that much, and those from the blank were mostly more negative than the measured ones.", "threshold_shift_of_all_cells_V": {"mean": -0.983, "standard_error": 0.074, "cells": 128, "mean_from_the_stack_with_no_layer": -0.718}, "r2SCAN": {"vacuum_step_hafnia_less_silica_eV": -0.653, "slab_gap_eV": 4.204, "highest_filled_state_shares": {"O": 0.95, "Si": 0.03, "Hf": 0.01, "Mg": 0.01, "Ba": 0.0}, "lowest_empty_state_shares": {"O": 0.48, "Si": 0.01, "Hf": 0.46, "Mg": 0.02, "Ba": 0.02}, "threshold_shift_V": -1.202, "largest_force_left_eV_per_angstrom": 0.083, "dopants": {"Ba": {"effective_coordination_number": 7.01, "oxygen_bond_angstrom": 2.806, "share_of_its_oxygens_on_Si": 0.32, "share_of_its_oxygens_on_Hf": 0.72}, "Mg": {"effective_coordination_number": 4.11, "oxygen_bond_angstrom": 1.987, "share_of_its_oxygens_on_Si": 0.67, "share_of_its_oxygens_on_Hf": 0.47}}, "Si_O_Si_bridges": 43, "oxygens_on_one_Si": 10, "O_O_bonds": 0}, "structure_from_the_learned_potentials": {"cell_angstrom": [10.5, 10.5, 29.0], "elements": "O O O O O O O O O O Si O O Si O Si O Si Si Si O O Si O Si Si O O O O O O O O O Si Si Si Si O O O O Si Si Si Si O O O O O O Si O Si Si Si O Si Si O O O Si O O O O O O O Hf O O Hf O O O Hf Hf O Hf O Hf Hf Hf Hf O Hf O O Hf O O O Hf Hf Hf O O O O O O O O O O O O Hf Hf O Hf Hf O O O Hf O O Hf O O O O O Hf O O O O O O Hf O O Hf O O O O Hf O O Mg Ba O O O Mg Mg O Ba Mg Ba O O Ba", "tags": "0000001010011001100101110011100000010111111100110101001010111010101111111112112222111122112121221122222111122212112212111111212121221221221122221111111111111111", "positions_angstrom": [[5.554, 1.892, 6.308], [6.562, 4.452, 5.8], [10.26, 9.547, 7.746], [0.335, 1.472, 8.864], [4.855, 10.169, 7.673], [3.696, 0.195, 5.332], [10.387, 7.021, 10.254], [0.95, 10.071, 5.419], [1.953, 2.384, 12.008], [6.982, 8.707, 7.774], [5.445, 3.518, 6.602], [3.16, 10.016, 13.158], [4.594, 1.596, 11.742], [2.313, 3.588, 6.236], [0.058, 5.784, 8.011], [3.694, 7.211, 9.96], [9.91, 4.465, 16.424], [0.138, 5.9, 6.397], [1.889, 1.726, 8.468], [3.303, 8.539, 12.611], [4.656, 7.613, 8.578], [2.368, 6.49, 9.329], [9.886, 5.978, 15.902], [8.186, 3.782, 9.613], [2.177, 0.62, 5.792], [10.296, 10.442, 9.074], [4.875, 4.911, 13.252], [6.253, 1.745, 13.843], [8.449, 8.691, 11.05], [8.821, 9.131, 5.715], [3.919, 3.954, 6.144], [5.776, 3.847, 8.192], [0.394, 7.495, 6.047], [2.238, 0.575, 7.4], [6.264, 9.827, 5.532], [6.17, 1.615, 12.255], [7.304, 8.705, 6.16], [3.353, 2.318, 11.025], [0.808, 5.962, 9.458], [3.151, 8.417, 10.963], [8.662, 0.21, 9.494], [6.665, 5.315, 10.493], [4.554, 6.35, 11.021], [1.813, 4.119, 11.627], [7.601, 5.665, 6.242], [6.919, 4.729, 8.996], [7.616, 9.959, 10.492], [7.081, 0.323, 11.813], [7.612, 5.646, 7.865], [2.4, 7.574, 13.59], [9.173, 5.46, 5.796], [8.46, 4.601, 12.438], [2.057, 3.175, 7.784], [10.387, 9.056, 6.203], [0.367, 9.609, 10.33], [5.102, 0.3, 6.188], [5.228, 6.288, 12.54], [5.566, 8.991, 8.538], [0.868, 4.581, 10.363], [10.074, 8.37, 11.122], [7.657, 4.127, 11.12], [7.103, 7.134, 5.705], [4.773, 7.846, 13.023], [1.957, 2.213, 5.37], [7.88, 5.529, 13.682], [1.336, 4.87, 5.886], [6.123, 9.524, 9.959], [6.861, 6.6, 12.974], [3.321, 3.938, 10.921], [10.48, 8.192, 12.619], [2.946, 1.553, 9.678], [6.751, 2.893, 11.525], [3.104, 0.37, 16.188], [5.166, 3.632, 16.366], [8.085, 6.858, 19.824], [1.277, 7.26, 22.136], [3.378, 1.753, 17.705], [8.387, 1.756, 20.03], [8.277, 5.894, 23.611], [10.027, 4.595, 23.24], [4.78, 2.011, 22.139], [4.78, 5.891, 23.608], [9.979, 0.46, 19.554], [6.624, 9.322, 17.875], [2.826, 7.536, 15.579], [6.332, 5.717, 19.498], [6.525, 9.843, 23.238], [6.53, 4.598, 23.238], [6.994, 4.136, 18.538], [6.665, 0.353, 19.525], [6.526, 8.371, 21.846], [1.248, 1.866, 20.007], [1.276, 2.009, 22.14], [3.016, 7.244, 17.894], [1.276, 8.7, 23.661], [8.275, 0.642, 23.615], [4.791, 8.485, 18.266], [8.18, 8.118, 18.29], [10.025, 9.845, 23.239], [3.028, 3.12, 21.854], [10.027, 3.121, 21.852], [8.274, 8.7, 23.658], [4.781, 3.451, 23.665], [4.757, 7.144, 19.931], [1.328, 7.102, 19.931], [4.251, 9.094, 16.004], [4.574, 4.617, 19.323], [4.774, 0.642, 23.61], [10.027, 8.37, 21.848], [3.027, 8.372, 21.848], [1.813, 4.585, 18.556], [8.277, 7.259, 22.133], [2.919, 5.821, 19.471], [1.29, 0.955, 15.298], [4.776, 7.259, 22.134], [3.028, 4.595, 23.241], [1.277, 9.898, 19.84], [1.278, 5.89, 23.609], [3.651, 1.787, 14.876], [5.199, 2.969, 18.225], [9.056, 6.965, 16.871], [10.069, 1.288, 17.679], [10.349, 10.41, 16.274], [4.9, 9.846, 19.726], [8.278, 3.452, 23.665], [1.528, 9.116, 16.344], [10.024, 5.842, 21.653], [6.224, 6.818, 17.752], [8.277, 2.008, 22.14], [4.746, 1.878, 20.015], [1.276, 3.449, 23.668], [3.02, 0.593, 21.654], [3.064, 9.795, 18.148], [3.027, 5.844, 21.654], [10.023, 0.593, 21.655], [1.428, 8.514, 18.473], [4.777, 8.699, 23.662], [6.524, 0.593, 21.654], [2.986, 0.767, 19.578], [8.33, 9.677, 19.724], [1.274, 0.64, 23.613], [6.529, 5.843, 21.651], [6.53, 3.122, 21.851], [3.026, 9.846, 23.239], [8.698, 10.447, 15.352], [1.445, 4.868, 12.954], [2.3, 1.156, 13.544], [8.008, 2.561, 16.084], [6.473, 1.484, 17.912], [10.023, 9.15, 18.002], [3.972, 6.045, 15.719], [0.669, 6.611, 13.43], [5.033, 3.258, 14.415], [0.944, 6.461, 15.595], [9.896, 4.227, 19.283], [5.769, 5.503, 16.196], [2.116, 3.922, 16.094], [7.156, 4.808, 14.915], [9.268, 6.168, 14.329], [6.634, 9.43, 14.313]]}, "structure_after_r2SCAN": {"cell_angstrom": [10.5, 10.5, 29.0], "elements": "O O O O O O O O O O Si O O Si O Si O Si Si Si O O Si O Si Si O O O O O O O O O Si Si Si Si O O O O Si Si Si Si O O O O O O Si O Si Si Si O Si Si O O O Si O O O O O O O Hf O O Hf O O O Hf Hf O Hf O Hf Hf Hf Hf O Hf O O Hf O O O Hf Hf Hf O O O O O O O O O O O O Hf Hf O Hf Hf O O O Hf O O Hf O O O O O Hf O O O O O O Hf O O Hf O O O O Hf O O Mg Ba O O O Mg Mg O Ba Mg Ba O O Ba", "tags": "0000001010011001100101110011100000010111111100110101001010111010101111111112112222111122112121221122222111122212112212111111212121221221221122221111111111111111", "positions_angstrom": [[5.554, 1.892, 6.308], [6.562, 4.452, 5.8], [10.26, 9.547, 7.746], [0.335, 1.472, 8.864], [4.855, 10.169, 7.673], [3.696, 0.195, 5.332], [10.497, 6.965, 10.335], [0.95, 10.071, 5.419], [2.091, 2.441, 11.908], [6.982, 8.707, 7.774], [5.445, 3.518, 6.602], [3.277, 10.082, 12.932], [4.826, 1.775, 11.53], [2.313, 3.588, 6.236], [0.058, 5.784, 8.011], [3.681, 7.196, 9.881], [9.908, 4.516, 16.199], [0.138, 5.9, 6.397], [1.889, 1.726, 8.468], [3.339, 8.574, 12.457], [4.656, 7.613, 8.578], [2.383, 6.438, 9.254], [9.879, 6.045, 15.736], [8.31, 3.907, 9.518], [2.177, 0.62, 5.792], [10.296, 10.442, 9.074], [4.909, 4.907, 13.113], [6.282, 1.788, 13.75], [8.458, 8.562, 10.863], [8.821, 9.131, 5.715], [3.919, 3.954, 6.144], [5.776, 3.847, 8.192], [0.394, 7.495, 6.047], [2.238, 0.575, 7.4], [6.264, 9.827, 5.532], [6.342, 1.573, 12.176], [7.304, 8.705, 6.16], [3.487, 2.393, 10.907], [0.833, 5.922, 9.437], [3.139, 8.423, 10.827], [8.669, 0.212, 9.517], [6.567, 5.066, 10.545], [4.583, 6.362, 10.909], [1.895, 4.14, 11.526], [7.601, 5.665, 6.242], [6.919, 4.729, 8.996], [7.631, 9.888, 10.472], [7.099, 0.15, 11.854], [7.612, 5.646, 7.865], [2.364, 7.676, 13.409], [9.173, 5.46, 5.796], [8.539, 4.67, 12.343], [2.057, 3.175, 7.784], [10.387, 9.056, 6.203], [0.386, 9.592, 10.302], [5.102, 0.3, 6.188], [5.255, 6.293, 12.415], [5.566, 8.991, 8.538], [0.891, 4.515, 10.284], [10.081, 8.361, 11.083], [7.8, 4.052, 11.054], [7.103, 7.134, 5.705], [4.771, 7.842, 12.898], [1.957, 2.213, 5.37], [7.905, 5.612, 13.544], [1.336, 4.87, 5.886], [6.119, 9.526, 9.946], [6.872, 6.641, 12.808], [3.382, 4.003, 10.762], [10.405, 8.302, 12.607], [2.999, 1.555, 9.63], [7.295, 2.607, 11.445], [3.017, 0.452, 15.989], [5.057, 3.726, 16.122], [7.979, 7.008, 19.582], [1.154, 7.416, 21.859], [3.255, 1.89, 17.452], [8.275, 1.898, 19.741], [8.154, 6.05, 23.335], [9.904, 4.751, 22.964], [4.657, 2.167, 21.862], [4.657, 6.048, 23.331], [9.875, 0.612, 19.279], [6.555, 9.455, 17.582], [2.774, 7.607, 15.406], [6.231, 5.862, 19.233], [6.402, 10.0, 22.961], [6.407, 4.754, 22.962], [6.89, 4.28, 18.269], [6.578, 0.482, 19.259], [6.403, 8.527, 21.569], [1.119, 2.024, 19.726], [1.153, 2.165, 21.863], [2.918, 7.376, 17.642], [1.153, 8.856, 23.384], [8.152, 0.798, 23.338], [4.715, 8.624, 18.006], [8.103, 8.248, 18.048], [9.902, 10.002, 22.962], [2.905, 3.277, 21.578], [9.904, 3.277, 21.576], [8.151, 8.857, 23.381], [4.658, 3.607, 23.388], [4.656, 7.284, 19.66], [1.22, 7.24, 19.665], [4.188, 9.183, 15.836], [4.478, 4.767, 19.044], [4.651, 0.798, 23.334], [9.904, 8.527, 21.572], [2.904, 8.528, 21.572], [1.73, 4.725, 18.288], [8.154, 7.415, 21.857], [2.821, 5.961, 19.205], [1.228, 1.061, 15.041], [4.653, 7.416, 21.857], [2.905, 4.751, 22.964], [1.151, 10.046, 19.584], [1.155, 6.046, 23.332], [3.633, 1.791, 14.655], [5.105, 3.103, 17.983], [9.062, 6.999, 16.745], [9.989, 1.407, 17.39], [10.279, 10.511, 16.006], [4.829, 9.978, 19.453], [8.155, 3.608, 23.388], [1.469, 9.231, 16.097], [9.902, 5.998, 21.376], [6.161, 6.96, 17.492], [8.154, 2.165, 21.864], [4.623, 2.021, 19.745], [1.154, 3.605, 23.391], [2.897, 0.749, 21.377], [2.959, 9.921, 17.937], [2.904, 6.0, 21.378], [9.9, 0.749, 21.378], [1.32, 8.652, 18.23], [4.654, 8.856, 23.385], [6.401, 0.75, 21.378], [2.854, 0.928, 19.315], [8.24, 9.805, 19.46], [1.151, 0.797, 23.336], [6.406, 6.0, 21.374], [6.407, 3.278, 21.574], [2.903, 10.003, 22.962], [8.629, 10.531, 15.109], [1.532, 4.934, 12.831], [2.274, 1.133, 13.346], [7.967, 2.647, 15.888], [6.362, 1.607, 17.648], [9.929, 9.284, 17.73], [3.964, 6.163, 15.51], [0.663, 6.671, 13.277], [4.983, 3.242, 14.219], [0.933, 6.535, 15.429], [9.807, 4.387, 19.006], [5.733, 5.57, 15.98], [2.075, 3.979, 15.84], [7.184, 4.916, 14.785], [9.277, 6.274, 14.178], [6.488, 9.465, 14.317]]}, "run_times": ["melt and quench of 2 cells with the learned potential PET-MAD, 64 runs (160 atoms): 2,010 to 4,848 s each on 4 vCPUs (AMD EPYC, Intel Xeon).", "r²SCAN relaxation, 128 runs (160 atoms): 110 to 1,041 s each on 16 vCPUs (AMD EPYC, Intel Xeon).", "HSE06 single point, 4 runs (160 atoms): 398 to 559 s each on 16 vCPUs (AMD EPYC)."]}